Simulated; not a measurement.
{"formula": "SrFeGe2", "space_group": "P2_1/m", "property": "relaxed structure and formation energy", "method": {"name": "r²SCAN", "program": "dft", "known_error": "On magnetic metals in our tests, it missed measured formation enthalpies by 0.08 eV per atom and volumes by 2% on average. Its competing phases and elements may have used any of our builds. Put on one zero, their energies agreed within 0.13 meV per atom in nine of ten, but about one magnetic run in fifty ended in another state."}, "notes": ["A learned potential took the relaxation's first steps, and DFT finished it. No distortion of lower symmetry was looked for, except any that an order of spins or orbitals brings, so the crystal may be unstable against one.", "The hull is built from a list of measured and predicted phases of these elements, in the same method. Most of those were relaxed by a learned potential and then loosely by DFT, which in a few left the potential's cell as it was.", "In our tests the cohesive energies of 22 transition metals missed by 0.4 eV per atom on average, and a compound carries its elements' errors in proportion.", "The states at the Fermi level are averaged over about 0.1 eV.", "A label such as Ge1 counts that element's sites, in the structure's order.", "r²SCAN puts the magnetic metals Cr, Fe and Co too low in energy beside many of their compounds, so one that has been made can seem unstable, most of all where that element is among its competing phases. In our tests, the formation energies of CoSb, Co₂P, Zr₂Co, HfCo₂, FeGe, FeSi and Cr₃Si lay about 0.1 to 0.2 eV per atom above measured ones, but those of Pt's alloys with Cr or Fe (CrPt₃, FePt, FePt₃ and Fe₃Pt) lay about as far below.", "r²SCAN can give a metal moments that are too large, or that the real one lacks, and can choose the wrong order."], "values": {"formation_energy_eV_per_atom": -0.32, "energy_above_hull_meV_per_atom": 116, "cohesive_energy_eV_per_atom": 3.87, "band_gap_eV": 0.0, "states_at_fermi_level_per_eV_per_atom": 0.38, "unenhanced_sommerfeld_coefficient_mJ_per_K2_per_mol_of_atoms": 0.9, "density_g_per_cm3": 5.73, "volume_Å3_per_atom": 20.91, "magnetic_order": "antiferromagnetic", "kind_of_order_is_decided_in_this_method": true, "net_moment_μB_per_formula_unit": 0.0, "dimensions_of_bonding": 3, "is_polar": false, "nearest_neighbours_Å": {"Fe–Ge": 2.45, "Sr–Ge": 3.22}, "neighbours": {"Sr": "9 Ge at 3.22 to 3.44 Å, 5 Fe (2 at 3.40, 2 at 3.57 and 1 at 3.77 Å) and 4 Sr (2 at 4.01 and 2 at 4.08 Å) [1 more Ge at 4.05 Å]", "Fe": "5 Ge at 2.45 to 2.63 Å, 2 Fe at 3.33 Å and 4 Sr (2 at 3.40 and 2 at 3.57 Å)", "Ge1": "1 Fe at 2.51 Å, 2 Ge at 2.56 Å and 6 Sr at 3.23 to 3.44 Å", "Ge2": "4 Fe (1 at 2.45, 2 at 2.48 and 1 at 2.63 Å), 2 Ge at 2.68 Å and 3 Sr (2 at 3.22 and 1 at 3.26 Å)"}, "lowest_mixture_of_other_formulas": [{"formula": "SrGe2", "space_group": "P-3m1", "share_of_atoms": 0.667, "formation_energy_eV_per_atom": -0.572, "structure_is_from": "the Materials Project"}, {"formula": "Fe9Ge", "space_group": "C2/m", "share_of_atoms": 0.278, "formation_energy_eV_per_atom": -0.05, "structure_is_by_analogy": true}, {"formula": "SrGe", "space_group": "Cmcm", "share_of_atoms": 0.056, "formation_energy_eV_per_atom": -0.721, "structure_is_from": "the Materials Project"}], "energy_above_that_mixture_meV_per_atom": 116}, "structure": {"cell": {"a": 4.716, "b": 4.078, "c": 8.87, "beta": 101.24}, "sites": [["Sr", "2e", 0.0766, 0.25, 0.1984], ["Fe", "2e", 0.3843, 0.25, 0.6233], ["Ge", "2e", 0.4715, 0.25, 0.9112], ["Ge", "2e", 0.8233, 0.25, 0.5152]], "relaxed_in": "r²SCAN", "before_relaxation": {"source": "a calculated one from the Alexandria database", "space_group": "P2_1/m", "cell": {"a": 4.601, "b": 4.291, "c": 8.365, "beta": 104.57}, "sites": [["Sr", "2e", 0.1039, 0.25, 0.2016], ["Fe", "2e", 0.3733, 0.25, 0.6049], ["Ge", "2e", 0.4485, 0.25, 0.8955], ["Ge", "2e", 0.8064, 0.25, 0.5005]]}}, "notes_on_the_results": {"notes": ["The formation energy is relative to fcc Sr (ferromagnetic in r²SCAN, unlike the real metal; the moments lower that metal by about 8 meV per Sr atom), ferromagnetic bcc Fe and diamond Ge.", "Another structure of this formula, one built by analogy with a form of SrNiGe₂, in space group P2_1/m too, lies 5 meV per atom above the crystal, which counts as a tie, and has nearly the same volume."]}, "run_times": {"relaxation_and_ground_state": ["The learned potential PET-OMat, first guess at the structure, which DFT may not use (8 atoms): 6 s on 4 vCPUs (AMD EPYC).", "r²SCAN single point, 10 runs (8 atoms): from 14 s (196 k-points, light settings) to 42 s (192 k-points, spin-polarised, light settings) on 4 vCPUs (Intel Xeon), summing to 4.5 min.", "r²SCAN single point, 14 runs (spin-polarised): from 5 s to 53 s (both of those: 16 atoms, 112 k-points, light settings) on 16 vCPUs, summing to 4.9 min.", "r²SCAN relaxation, 4 runs (spin-polarised): from 24 s (8 atoms, 224 k-points, 4 steps) to 54 s (16 atoms, 120 k-points, 8 steps) on 16 vCPUs, summing to 2.6 min.", "r²SCAN single point with band energies (16 atoms, 252 k-points, bands at 210 k-points, spin-polarised): 1.8 min on 16 vCPUs (Intel Xeon).", "Together these used 2.8 vCPU-hours."]}}